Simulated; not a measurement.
{"formula": "MgFeP2O7", "space_group": "P-1", "property": "electronic permittivity and Born charges", "method": {"name": "HSE06 perturbation theory, with the ions held, on the structure from r²SCAN+U (U = 2.5 eV on Fe), in its magnetic order", "program": "dft", "known_error": "In our tests of HSE06 on 15 magnetic insulators, beside four in which it gave no value or didn't finish, the electronic permittivity was typically 6% from the measured one, and no crystal's mean error was much over 10%, except in two compounds of Eu, whose values were 20 and 51% too high."}, "notes": ["The indices and the reflectance, at normal incidence, hold well below the gap and above the vibrations, and the polarisability is by Clausius and Mossotti's relation. A single permittivity is a mean over directions, and the single index and the reflectance follow from the mean electronic permittivity. The principal indices are listed lowest first, and the birefringence is their spread.", "Tensors have x along a and y in the plane of a and b, and a Born tensor is that of the atom at its site's listed position, with a row for each direction of the field. An element's sites are numbered in the structure's order.", "The structure's stability wasn't tested in HSE06.", "The remaining notes are on the crystal's structure and ground state.", "In our tests on oxides, the gap in r²SCAN with a U missed measured ones by 0.5 eV on average, and was about as often too wide as too narrow.", "r²SCAN+U can choose the wrong magnetic order, or give one to a crystal that really has none."], "structure": {"cell": {"a": 5.495, "b": 6.365, "c": 7.343, "alpha": 82.12, "beta": 86.42, "gamma": 72.25}, "sites": [["Mg", "2i", 0.1707, 0.3442, 0.3487], ["Fe", "2i", 0.2384, 0.8435, 0.8028], ["P", "2i", 0.2763, 0.8016, 0.3879], ["P", "2i", 0.3067, 0.3182, 0.908], ["O", "2i", 0.1092, 0.649, 0.4314], ["O", "2i", 0.1245, 0.0422, 0.3309], ["O", "2i", 0.1406, 0.549, 0.8294], ["O", "2i", 0.1918, 0.1356, 0.8887], ["O", "2i", 0.3892, 0.3145, 0.1029], ["O", "2i", 0.4319, 0.7201, 0.2084], ["O", "2i", 0.4577, 0.7785, 0.544]], "relaxed_in": "r²SCAN+U (U = 2.5 eV on Fe)", "starting_structure": "a calculated one from the Materials Project"}, "values": {"electronic_permittivity": 2.78, "refractive_index": 1.67, "principal_refractive_indices": [1.647, 1.672, 1.68], "birefringence": 0.033, "reflectance_below_the_gap": 0.062, "electronic_polarisability_Å3_per_formula_unit": 10.8, "electronic_permittivity_tensor": [[2.75, 0, 0.04], [0, 2.82, 0.01], [0.04, 0.01, 2.76]], "born_charges_e": [{"site": "Mg", "mean": 2.28, "tensor": [[2.41, 0.05, 0.03], [0.02, 2.25, 0.03], [-0.03, 0.02, 2.19]]}, {"site": "Fe", "mean": 2.37, "tensor": [[2.26, 0.13, 0.32], [0.07, 2.79, 0.09], [0.27, 0, 2.07]]}, {"site": "P1", "mean": 3.7, "tensor": [[3.49, -0.46, -0.32], [-0.04, 3.62, 0.14], [0.08, 0.07, 4.0]]}, {"site": "P2", "mean": 3.84, "tensor": [[3.74, 0.14, -0.03], [-0.13, 4.0, -0.12], [-0.27, 0.12, 3.79]]}, {"site": "O1", "mean": -1.65, "tensor": [[-1.86, -0.45, 0.23], [-0.48, -1.73, 0.01], [0.25, 0.06, -1.36]]}, {"site": "O2", "mean": -1.71, "tensor": [[-1.55, 0.46, -0.22], [0.34, -2.26, 0.31], [-0.23, 0.32, -1.32]]}, {"site": "O3", "mean": -1.8, "tensor": [[-1.49, 0.17, -0.18], [0.15, -2.55, 0.53], [-0.09, 0.39, -1.36]]}, {"site": "O4", "mean": -1.73, "tensor": [[-1.63, -0.78, -0.15], [-0.65, -2.37, -0.28], [-0.05, -0.23, -1.18]]}, {"site": "O5", "mean": -1.71, "tensor": [[-1.6, 0.09, -0.4], [0.14, -1.26, -0.02], [-0.49, -0.05, -2.27]]}, {"site": "O6", "mean": -1.89, "tensor": [[-2.01, 0.51, 1.15], [0.5, -1.3, -0.62], [1.07, -0.62, -2.36]]}, {"site": "O7", "mean": -1.71, "tensor": [[-1.76, 0.14, -0.44], [0.08, -1.17, -0.07], [-0.51, -0.07, -2.2]]}]}, "ground_state": {"method": "r²SCAN+U", "program": "dft", "energy_above_hull_meV_per_atom": 0, "magnetic_order": "antiferromagnetic"}, "run_times": {"this_property": ["HSE06 single point (44 atoms, 8 k-points, spin-polarised): 11 min on 16 vCPUs (AMD EPYC).", "HSE06 DFPT permittivity and Born charges with their ground state (44 atoms, 8 k-points, spin-polarised): 43 min on 32 vCPUs (AMD EPYC).", "Together these used 26 vCPU-hours."]}}